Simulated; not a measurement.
{"formula": "RhRuTaO6", "space_group": "P4_2nm", "property": "magnetic ordering temperature, exchange couplings and magnons", "method": {"name": "r²SCAN linear response, with a classical Monte Carlo", "program": "The DFT code and UppASD 6.0.2"}, "notes": ["The spins are turned slightly, with all the electrons free to relax, and the energy is mapped on E = −Σ J e·e over pairs of unit vectors, so a positive J favours parallel spins.", "The magnons are from linear spin-wave theory without anisotropy.", "The Curie–Weiss temperature is much rougher than an ordering temperature, and can have the wrong sign where couplings compete.", "A coupling's neighbours are the number of such pairs that an atom of its first site has, on average.", "With the same couplings, quantum spins S would have mean-field and Curie–Weiss temperatures (S + 1)/S times as large as these classical ones.", "The values leave out spin–orbit coupling.", "The remaining notes are on the crystal's structure and ground state.", "The magnetic orders were compared without spin–orbit coupling, which is strong on Ru, and can change which is lowest.", "r²SCAN can choose the wrong magnetic order, or give one to a crystal that really has none."], "caution": "The crystal's structure or ground state is in some doubt; see the notes after the results.", "values": {"neel_temperature_K": 69, "mean_field_temperature_K": 103, "curie_weiss_temperature_K": -152, "model_keeps_the_order": true, "magnon_bandwidth_meV": 34, "fastest_magnon_speed_km_per_s": 16, "slowest_magnon_speed_km_per_s": 5.8, "mean_spins_with_what_they_induce_μB": {"Ru": 1.84}, "chief_couplings": [{"pair": "Ru–Ru", "distance_Å": 4.65, "neighbours": 4, "spins": "opposed", "J_meV": -5.61}, {"pair": "Ru–Ru", "distance_Å": 5.63, "neighbours": 4, "spins": "opposed", "J_meV": -2.54}, {"pair": "Ru–Ru", "distance_Å": 5.63, "neighbours": 4, "spins": "parallel", "J_meV": -1.47}, {"pair": "Ru–Ru", "distance_Å": 6.58, "neighbours": 2, "spins": "parallel", "J_meV": -1.09}, {"pair": "Ru–Ru", "distance_Å": 6.58, "neighbours": 2, "spins": "parallel", "J_meV": 1.08}, {"pair": "Ru–Ru", "distance_Å": 8.66, "neighbours": 8, "spins": "opposed", "J_meV": -0.13}, {"pair": "Ru–Ru", "distance_Å": 8.66, "neighbours": 8, "spins": "parallel", "J_meV": -0.01}]}, "structure": {"cell": {"a": 4.651, "c": 9.143}, "sites": [["Rh", "2a", 0, 0, 0], ["Ru", "2a", 0, 0, 0.3379], ["Ta", "2a", 0, 0, 0.6671], ["O", "4c", 0.1949, 0.1949, 0.1704], ["O", "4c", 0.1977, 0.1977, 0.5067], ["O", "4c", 0.202, 0.202, 0.83]], "relaxed_in": "r²SCAN", "starting_structure": "a calculated one from the Alexandria database"}, "ground_state": {"method": "r²SCAN", "program": "dft", "energy_above_hull_meV_per_atom": 25, "magnetic_order": "antiferromagnetic"}, "notes_on_the_results": {"notes": ["In this calculation it is an insulator.", "All of one atom's couplings add up to: Ru +26.7 meV. In such a sum each counts as positive where it favours this order. The model fades them out between 7 and 14 Å, and each sum is of the faded ones, though the chief couplings are given whole. In the model, parallel spins lie 33 meV per spin above this order, with the structure held.", "In the model this order is stable against every small turn, so no spiral, canting or other order lies lower.", "The response is on a k-mesh of 75 points, with a smearing of 0.05 eV.", "Moments on 4d and 5d elements, here Ru, often shrink when they're turned far, which this model leaves out.", "The remaining notes are on the crystal's structure and ground state.", "Without a U, the gap in r²SCAN of a compound with moments on an open d shell can be several times too narrow."]}, "run_times": {"this_property": ["r²SCAN single point (36 atoms, 32 k-points, spin-polarised, light settings): 26 s on 4 vCPUs (AMD EPYC).", "r²SCAN single point with exchange couplings (36 atoms, 75 k-points, spin-polarised): 9.9 min on 16 vCPUs (Intel Xeon).", "UppASD, classical Heisenberg Monte Carlo temperature scan with the model's ground state and spin waves (4 spins and 236 couplings per cell, supercells of some thousands of spins): 2.6 min on 2 vCPUs (AMD EPYC).", "Together these used 2.7 vCPU-hours."]}}